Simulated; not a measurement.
{"formula": "PbZrO3", "space_group": "R-3", "property": "Bader charges", "method": {"name": "r²SCAN+rVV10, with Bader's analysis of the density", "program": "our DFT code", "known_error": "In our tests on over 100 crystals, our DFT code's and VASP's mean charges of an element differed by 0.01 e in the median, and by about 0.3 e at most, in perchlorates, where our DFT code's match a calculation with all the electrons."}, "notes": ["A Bader charge is not an oxidation state: in a salt it's usually smaller, and in an alloy it also counts how the atoms share the space.", "Our own script averages the atoms' charges, and gives any maximum of the density on a bond between two like atoms of a non-metal or metalloid to those atoms.", "The values leave out spin–orbit coupling.", "The remaining notes are on the crystal's structure and ground state.", "The gap in r²SCAN+rVV10 is typically 20 to 30% too narrow, by our tests.", "With spin–orbit coupling a gap in r²SCAN+rVV10 is usually too narrow, so it needn't be nearer the real one than the gap without."], "caution": "The crystal's structure or ground state is in some doubt; see the notes after the results.", "structure": {"cell": {"a": 5.561, "c": 18.403}, "sites": [["Pb", "6c", 0, 0, 0.1203], ["Zr", "6c", 0, 0, 0.3367], ["O", "18f", 0.0042, 0.3652, 0.939]], "relaxed_in": "r²SCAN+rVV10", "starting_structure": "a calculated one from the Alexandria database"}, "values": {"mean_charges_e": {"Pb": 1.35, "Zr": 2.64, "O": -1.33}, "mean_basin_volumes_Å3": {"Pb": 24.7, "Zr": 10.1, "O": 15.6}}, "ground_state": {"method": "r²SCAN+rVV10", "program": "our DFT code", "energy_above_hull_meV_per_atom": 89, "magnetic_order": "none"}, "notes_on_the_results": {"notes": ["The remaining notes are on the crystal's structure and ground state.", "Another structure of this formula, a measured one (COD 2003071) in space group Pbam, lies 63 meV per atom below the crystal."]}, "run_times": {"this_property": ["Our DFT code, r²SCAN+rVV10 single point with Bader charges (10 atoms, 245 k-points): 19 s on 4 vCPUs (AMD EPYC)."]}}